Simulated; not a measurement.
{"formula": "CeEu2TaO6", "space_group": "P2_1/c", "property": "refractive index and optical absorption", "method": {"name": "r²SCAN+U by independent particles, moved to HSE06's gap, without excitons, local fields, phonons or spin–orbit coupling", "program": "dft", "known_error": "In our test on PbTe, whose gap spin–orbit coupling nearly closes, this method falsely made it a solar cell of 28% efficiency."}, "notes": ["Spin–orbit coupling, which is left out, splits a partly filled f shell, and may change the gap and this spectrum markedly.", "The onsets share the error of HSE06's gap. In our tests on three rock-salt chalcogenides of divalent europium, HSE06's gap was 1 to 1.5 eV narrower than the measured one, and we have no test on its other compounds.", "The remaining notes are on the crystal's structure and ground state.", "r²SCAN can make the volume of a compound of divalent Eu 5% too small.", "r²SCAN puts europium's filled 4f states too high, so the real gap may be much wider than r²SCAN's.", "With spin–orbit coupling a gap in r²SCAN+U is usually too narrow, so it needn't be nearer the real one than the gap without.", "r²SCAN+U can choose the wrong magnetic order, or give one to a crystal that really has none."], "caution": "Some of these results are doubtful; see the notes after them.", "values": {"refractive_index_at_long_wavelengths": 2.26, "electronic_permittivity": 5.13, "refractive_index_at_589_nm": 2.65, "refractive_index_at_589_nm_by_polarisation": {"nearly perpendicular to the bc plane": 2.58, "at 10° from c": 2.67, "along b": 2.69}, "birefringence_at_long_wavelengths": 0.039, "birefringence_at_589_nm": 0.115, "abbe_number": null, "onset_of_direct_absorption_at_1_per_μm_eV": 2.21, "onset_above_band_gap_eV": 0.06, "onset_of_direct_absorption_at_10_per_μm_eV": 2.38, "direct_absorption_at_589_nm_per_μm": 0, "efficiency_of_an_ideal_solar_cell_0.5_μm_thick_by_direct_absorption_percent": 18.0}, "structure": {"cell": {"a": 5.823, "b": 6.029, "c": 10.151, "beta": 124.7}, "sites": [["Ce", "2a", 0, 0, 0], ["Eu", "4e", 0.2644, 0.0527, 0.7484], ["Ta", "2d", 0.5, 0, 0.5], ["O", "4e", 0.1652, 0.0425, 0.2741], ["O", "4e", 0.2759, 0.6823, 0.0529], ["O", "4e", 0.3883, 0.2254, 0.0636]], "relaxed_in": "r²SCAN+U (U = 1 eV on Ce)", "starting_structure": "a calculated one from the Open Quantum Materials Database"}, "ground_state": {"method": "r²SCAN+U", "program": "dft", "energy_above_hull_meV_per_atom": 20, "magnetic_order": "ferromagnetic"}, "notes_on_the_results": {"notes": ["Spin–orbit coupling takes much of r²SCAN+U's gap, so this spectrum, which lacks it, may be far from the real one.", "Every transition is moved up by 1.51 eV, which makes the least direct gap 2.15 eV, as in HSE06. That is also its band gap.", "The transition across r²SCAN+U's least direct gap, at Γ, is weak: its Kane energy 2|p|²/m is 0.04 eV, as a mean over polarisations. That is summed over the 2 transitions within about 0.03 eV of the lowest. No transition at that point up to 3.0 eV higher has a mean Kane energy of 1 eV.", "Some polarisation reaches 1 per μm at 2.18 eV, and at 2.28 eV all of them do, a spread of 0.10 eV. The first polarisation lies at 8° from c and the last perpendicular to the bc plane, 79° apart.", "Up to 9 eV, the mean ε₂, smoothed by 0.1 eV, has peaks of 5.6 at 2.6 eV, 1.8 at 3.9 eV and 6.4 at 7.4 eV.", "The mean index rises by 0.3984 from 656 to 486 nm, for an Abbe number of 4.2, which doesn't count, since the crystal absorbs at or near those wavelengths.", "Sunlight (AM1.5G) offers 11.5 mA/cm² above the band gap of 2.15 eV, of which a film 500 nm thick on a mirror, with no reflection at its front, absorbs 10.6. With only the radiative loss of a perfect absorber with that gap, a film's efficiency would be 18.0%. That is as uncertain as the absorption near the edge.", "The shift exceeds the gap that it corrects, so the strength of the absorption near the edge is uncertain. Where that absorption is strong, the index is uncertain too, even at long wavelengths. In a magnet one shift for all transitions is crude, and those within an ion's own shell, which colour many such crystals, are missing. r²SCAN+U misplaces the f levels of Ce and Eu, so the transitions from or to them are unreliable.", "The remaining notes are on the crystal's structure and ground state.", "Learned potentials relaxed some other structures of this formula and put them higher, and DFT didn't calculate them, so one may still be lower.", "Going by its formulas, the lowest mixture of competing phases holds more trivalent Eu than the crystal does. r²SCAN binds that ion too weakly, and so puts the crystal too low against that mixture."]}, "run_times": {"this_property": ["HSE06 single point with band energies (20 atoms, 24 k-points, bands at 6 k-points, spin-polarised): 9.3 min on 16 vCPUs (Intel Xeon).", "r²SCAN+U single point with independent-particle optics, 2 runs (20 atoms, 144 k-points, spin-polarised): 1.7 min (1 k-point for the optics, 109 empty bands) and 54 min (144 empty bands, k·p interpolation between the k-points) on 16 vCPUs.", "Together these used 17 vCPU-hours."]}}